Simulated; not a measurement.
{"material": "amorphous Ge₀.₆Zr₀.₄O₂ on GaN", "family": "amorphous insulators on GaN and silicon carbide", "design": {"channel": "GaN", "host": "Ge", "guest": "Zr", "share": 0.4, "nitrogen": 0}, "what": "one periodic stack of amorphous Ge₀.₆Zr₀.₄O₂ and GaN(0001), with two interfaces", "formula": "Ga120Zr15Ge23H18N120O85", "method": "Quenched from the melt with the learned potential PET-MAD, and partly relaxed in r²SCAN with the channel's inner planes held. The barriers use this stack's line-up, HSE06 edges for the channel, and dielectric-dependent PBE0 edges for the vibrating glass. The channel is two mirrored halves, whose backs are capped with hydrogen and face each other across a gap.", "check_against_measurements": {"summary": "Barriers for holes were compared with 18 photoemission values from three groups, mostly of simple oxides on GaN. A change of insulator within one group's values was 0.63 eV off, against 1.03 eV for predicting no change, but among the metal oxides alone it was hardly better than predicting no change. Barriers for electrons failed the same check (1.6 eV off, no better than no change), and oxynitrides, the interface's own dipole and the other properties are unchecked.", "properties": {"barrier for holes": {"bar": "missed, with an error in a change of 0.63 eV, where 0.5 was allowed and predicting no change gives 1.03", "least_change_taken_as_resolved": "0.65 eV"}}, "failed": {"barrier for electrons": "an error in a change of 1.63 eV, against a bar of 0.50 and 1.60 for predicting no change"}}, "known_limit": "Against 12 measured cases on GaN and SiC, ten of this method's conduction edges were within about 0.8 eV, as often high as low. MgO's was about 3 eV too low, and that of an oxide of Al and Ti 1.5 eV too high. So a change in the barrier for electrons between insulators was no better than predicting none.", "caveats": ["By our own rule, a cell is partly crystallised if its cations' strongest Bragg peak is over half a perfect crystal's. Glassy ones have 0.15 to 0.4 of it, and some lie between.", "The hybrid's gaps of these glasses can miss those of real films by about 2 eV either way. Silica's is 9.9 eV against a measured 8.9 (Afanas'ev and Stesmans, 2000), and MgO's barriers on GaN are 2.3 eV for holes and 0.1 for electrons, against a measured 1.2 and 2.8 (Supardan and colleagues, 2019)."], "quench_ps": 13.8, "partly_crystallised": false, "strongest_bragg_peak_of_the_cations": 0.25, "barriers_ev": {"electrons": 1.227, "holes": 1.954}, "r2scan_gap_at_one_k_point_ev": 2.293, "largest_force_left_ev_angstrom": 0.081, "structure_from_learned_potential": {"lattice_angstrom": [[9.567, 5.524, 0.0], [-9.567, 5.524, 0.0], [0.0, 0.0, 47.323]], "sites_fractional": [["Ga", 0.9968, 0.4974, 0.5949], ["Ga", 0.1703, 0.8303, 0.5934], ["Ga", 0.9946, 0.9904, 0.5954], ["Ga", 0.1725, 0.3363, 0.5947], ["Ga", 0.3332, 0.661, 0.5893], ["Ga", 0.3363, 0.1694, 0.5912], ["Ga", 0.5045, 0.5049, 0.5913], ["Ga", 0.667, 0.8321, 0.5911], ["Ga", 0.5047, 0.0003, 0.5927], ["Ga", 0.6624, 0.3244, 0.5943], ["Ga", 0.8309, 0.6606, 0.5904], ["Ga", 0.8361, 0.1652, 0.5924], ["N", 0.1624, 0.6616, 0.5789], ["N", 0.3377, 0.0032, 0.5803], ["N", 0.1643, 0.1612, 0.5819], ["N", 0.3348, 0.4954, 0.5777], ["N", 0.5005, 0.8335, 0.5779], ["N", 0.5007, 0.3336, 0.5795], ["N", 0.6684, 0.6685, 0.5774], ["N", 0.8375, 0.9991, 0.5788], ["N", 0.6683, 0.1638, 0.5787], ["N", 0.8276, 0.4906, 0.5795], ["N", 0.0033, 0.83, 0.5799], ["N", 0.0039, 0.334, 0.5808], ["Ga", 0.165, 0.6655, 0.5381], ["Ga", 0.3342, 0.0, 0.5382], ["Ga", 0.1653, 0.1658, 0.539], ["Ga", 0.3332, 0.4988, 0.5374], ["Ga", 0.5006, 0.8339, 0.5374], ["Ga", 0.5009, 0.3337, 0.538], ["Ga", 0.6667, 0.6672, 0.5371], ["Ga", 0.8343, 0.0001, 0.5381], ["Ga", 0.6669, 0.1663, 0.538], ["Ga", 0.8326, 0.4979, 0.5384], ["Ga", 0.0009, 0.8336, 0.5385], ["Ga", 0.0008, 0.334, 0.539], ["N", 0.0, 0.5, 0.5245], ["N", 0.1667, 0.8333, 0.5245], ["N", 0.0, 0.0, 0.5245], ["N", 0.1667, 0.3333, 0.5245], ["N", 0.3333, 0.6667, 0.5245], ["N", 0.3333, 0.1667, 0.5245], ["N", 0.5, 0.5, 0.5245], ["N", 0.6667, 0.8333, 0.5245], ["N", 0.5, 0.0, 0.5245], ["N", 0.6667, 0.3333, 0.5245], ["N", 0.8333, 0.6667, 0.5245], ["N", 0.8333, 0.1667, 0.5245], ["Ga", 0.0, 0.5, 0.4831], ["Ga", 0.1667, 0.8333, 0.4831], ["Ga", 0.0, 0.0, 0.4831], ["Ga", 0.1667, 0.3333, 0.4831], ["Ga", 0.3333, 0.6667, 0.4831], ["Ga", 0.3333, 0.1667, 0.4831], ["Ga", 0.5, 0.5, 0.4831], ["Ga", 0.6667, 0.8333, 0.4831], ["Ga", 0.5, 0.0, 0.4831], ["Ga", 0.6667, 0.3333, 0.4831], ["Ga", 0.8333, 0.6667, 0.4831], ["Ga", 0.8333, 0.1667, 0.4831], ["N", 0.1667, 0.6667, 0.4696], ["N", 0.3333, 1.0, 0.4696], ["N", 0.1667, 0.1667, 0.4696], ["N", 0.3333, 0.5, 0.4696], ["N", 0.5, 0.8333, 0.4696], ["N", 0.5, 0.3333, 0.4696], ["N", 0.6667, 0.6667, 0.4696], ["N", 0.8333, 1.0, 0.4696], ["N", 0.6667, 0.1667, 0.4696], ["N", 0.8333, 0.5, 0.4696], ["N", 0.0, 0.8333, 0.4696], ["N", 1.0, 0.3333, 0.4696], ["Ga", 0.1667, 0.6667, 0.4283], ["Ga", 0.3333, 1.0, 0.4283], ["Ga", 0.1667, 0.1667, 0.4283], ["Ga", 0.3333, 0.5, 0.4283], ["Ga", 0.5, 0.8333, 0.4283], ["Ga", 0.5, 0.3333, 0.4283], ["Ga", 0.6667, 0.6667, 0.4283], ["Ga", 0.8333, 1.0, 0.4283], ["Ga", 0.6667, 0.1667, 0.4283], ["Ga", 0.8333, 0.5, 0.4283], ["Ga", 0.0, 0.8333, 0.4283], ["Ga", 1.0, 0.3333, 0.4283], ["N", 0.0, 0.5, 0.4147], ["N", 0.1667, 0.8333, 0.4147], ["N", 0.0, 0.0, 0.4147], ["N", 0.1667, 0.3333, 0.4147], ["N", 0.3333, 0.6667, 0.4147], ["N", 0.3333, 0.1667, 0.4147], ["N", 0.5, 0.5, 0.4147], ["N", 0.6667, 0.8333, 0.4147], ["N", 0.5, 0.0, 0.4147], ["N", 0.6667, 0.3333, 0.4147], ["N", 0.8333, 0.6667, 0.4147], ["N", 0.8333, 0.1667, 0.4147], ["Ga", 0.0, 0.5, 0.3734], ["Ga", 0.1667, 0.8333, 0.3734], ["Ga", 0.0, 0.0, 0.3734], ["Ga", 0.1667, 0.3333, 0.3734], ["Ga", 0.3333, 0.6667, 0.3734], ["Ga", 0.3333, 0.1667, 0.3734], ["Ga", 0.5, 0.5, 0.3734], ["Ga", 0.6667, 0.8333, 0.3734], ["Ga", 0.5, 0.0, 0.3734], ["Ga", 0.6667, 0.3333, 0.3734], ["Ga", 0.8333, 0.6667, 0.3734], ["Ga", 0.8333, 0.1667, 0.3734], ["N", 0.1667, 0.6667, 0.3598], ["N", 0.3333, 1.0, 0.3598], ["N", 0.1667, 0.1667, 0.3598], ["N", 0.3333, 0.5, 0.3598], ["N", 0.5, 0.8333, 0.3598], ["N", 0.5, 0.3333, 0.3598], ["N", 0.6667, 0.6667, 0.3598], ["N", 0.8333, 1.0, 0.3598], ["N", 0.6667, 0.1667, 0.3598], ["N", 0.8333, 0.5, 0.3598], ["N", 0.0, 0.8333, 0.3598], ["N", 1.0, 0.3333, 0.3598], ["H", 0.3333, 1.0, 0.3383], ["H", 0.1667, 0.1667, 0.3383], ["H", 0.3333, 0.5, 0.3383], ["H", 0.5, 0.8333, 0.3383], ["H", 0.6667, 0.6667, 0.3383], ["H", 0.6667, 0.1667, 0.3383], ["H", 0.8333, 0.5, 0.3383], ["H", 0.0, 0.8333, 0.3383], ["H", 1.0, 0.3333, 0.3383], ["Ga", 0.0041, 0.505, 0.9984], ["Ga", 0.1732, 0.8339, 0.9993], ["Ga", 0.9994, 0.9991, 0.0009], ["Ga", 0.1739, 0.3318, 0.9989], ["Ga", 0.3356, 0.6657, 0.9996], ["Ga", 0.3362, 0.1647, 0.0031], ["Ga", 0.5058, 0.5056, 0.0001], ["Ga", 0.669, 0.8326, 0.9996], ["Ga", 0.4995, 0.9995, 0.0001], ["Ga", 0.6672, 0.3355, 0.0008], ["Ga", 0.8353, 0.6656, 0.9993], ["Ga", 0.8347, 0.1673, 0.9999], ["N", 0.1707, 0.6673, 0.0139], ["N", 0.3369, 0.9984, 0.0148], ["N", 0.1681, 0.1666, 0.0144], ["N", 0.3334, 0.4988, 0.0134], ["N", 0.5019, 0.8329, 0.0127], ["N", 0.4987, 0.3359, 0.0144], ["N", 0.6714, 0.6699, 0.0144], ["N", 0.833, 0.9998, 0.0139], ["N", 0.666, 0.1674, 0.0136], ["N", 0.8374, 0.5009, 0.0136], ["N", 0.0052, 0.8337, 0.0127], ["N", 0.0057, 0.3351, 0.0111], ["Ga", 0.1672, 0.6667, 0.0545], ["Ga", 0.3336, 0.9989, 0.0554], ["Ga", 0.1666, 0.1671, 0.0551], ["Ga", 0.3331, 0.4996, 0.0545], ["Ga", 0.5002, 0.833, 0.0544], ["Ga", 0.5001, 0.3344, 0.0552], ["Ga", 0.6675, 0.6674, 0.0549], ["Ga", 0.833, 0.9997, 0.0548], ["Ga", 0.6663, 0.1668, 0.0547], ["Ga", 0.8345, 0.5007, 0.0545], ["Ga", 0.001, 0.8331, 0.0542], ["Ga", 0.0013, 0.3342, 0.0537], ["N", 0.0, 0.5, 0.0684], ["N", 0.1667, 0.8333, 0.0684], ["N", 0.0, 0.0, 0.0684], ["N", 0.1667, 0.3333, 0.0684], ["N", 0.3333, 0.6667, 0.0684], ["N", 0.3333, 0.1667, 0.0684], ["N", 0.5, 0.5, 0.0684], ["N", 0.6667, 0.8333, 0.0684], ["N", 0.5, 0.0, 0.0684], ["N", 0.6667, 0.3333, 0.0684], ["N", 0.8333, 0.6667, 0.0684], ["N", 0.8333, 0.1667, 0.0684], ["Ga", 0.0, 0.5, 0.1098], ["Ga", 0.1667, 0.8333, 0.1098], ["Ga", 0.0, 0.0, 0.1098], ["Ga", 0.1667, 0.3333, 0.1098], ["Ga", 0.3333, 0.6667, 0.1098], ["Ga", 0.3333, 0.1667, 0.1098], ["Ga", 0.5, 0.5, 0.1098], ["Ga", 0.6667, 0.8333, 0.1098], ["Ga", 0.5, 0.0, 0.1098], ["Ga", 0.6667, 0.3333, 0.1098], ["Ga", 0.8333, 0.6667, 0.1098], ["Ga", 0.8333, 0.1667, 0.1098], ["N", 0.1667, 0.6667, 0.1233], ["N", 0.3333, 1.0, 0.1233], ["N", 0.1667, 0.1667, 0.1233], ["N", 0.3333, 0.5, 0.1233], ["N", 0.5, 0.8333, 0.1233], ["N", 0.5, 0.3333, 0.1233], ["N", 0.6667, 0.6667, 0.1233], ["N", 0.8333, 1.0, 0.1233], ["N", 0.6667, 0.1667, 0.1233], ["N", 0.8333, 0.5, 0.1233], ["N", 0.0, 0.8333, 0.1233], ["N", 1.0, 0.3333, 0.1233], ["Ga", 0.1667, 0.6667, 0.1646], ["Ga", 0.3333, 1.0, 0.1646], ["Ga", 0.1667, 0.1667, 0.1646], ["Ga", 0.3333, 0.5, 0.1646], ["Ga", 0.5, 0.8333, 0.1646], ["Ga", 0.5, 0.3333, 0.1646], ["Ga", 0.6667, 0.6667, 0.1646], ["Ga", 0.8333, 1.0, 0.1646], ["Ga", 0.6667, 0.1667, 0.1646], ["Ga", 0.8333, 0.5, 0.1646], ["Ga", 0.0, 0.8333, 0.1646], ["Ga", 1.0, 0.3333, 0.1646], ["N", 0.0, 0.5, 0.1782], ["N", 0.1667, 0.8333, 0.1782], ["N", 0.0, 0.0, 0.1782], ["N", 0.1667, 0.3333, 0.1782], ["N", 0.3333, 0.6667, 0.1782], ["N", 0.3333, 0.1667, 0.1782], ["N", 0.5, 0.5, 0.1782], ["N", 0.6667, 0.8333, 0.1782], ["N", 0.5, 0.0, 0.1782], ["N", 0.6667, 0.3333, 0.1782], ["N", 0.8333, 0.6667, 0.1782], ["N", 0.8333, 0.1667, 0.1782], ["Ga", 0.0, 0.5, 0.2195], ["Ga", 0.1667, 0.8333, 0.2195], ["Ga", 0.0, 0.0, 0.2195], ["Ga", 0.1667, 0.3333, 0.2195], ["Ga", 0.3333, 0.6667, 0.2195], ["Ga", 0.3333, 0.1667, 0.2195], ["Ga", 0.5, 0.5, 0.2195], ["Ga", 0.6667, 0.8333, 0.2195], ["Ga", 0.5, 0.0, 0.2195], ["Ga", 0.6667, 0.3333, 0.2195], ["Ga", 0.8333, 0.6667, 0.2195], ["Ga", 0.8333, 0.1667, 0.2195], ["N", 0.1667, 0.6667, 0.2331], ["N", 0.3333, 1.0, 0.2331], ["N", 0.1667, 0.1667, 0.2331], ["N", 0.3333, 0.5, 0.2331], ["N", 0.5, 0.8333, 0.2331], ["N", 0.5, 0.3333, 0.2331], ["N", 0.6667, 0.6667, 0.2331], ["N", 0.8333, 1.0, 0.2331], ["N", 0.6667, 0.1667, 0.2331], ["N", 0.8333, 0.5, 0.2331], ["N", 0.0, 0.8333, 0.2331], ["N", 1.0, 0.3333, 0.2331], ["H", 0.3333, 1.0, 0.2546], ["H", 0.1667, 0.1667, 0.2546], ["H", 0.3333, 0.5, 0.2546], ["H", 0.5, 0.8333, 0.2546], ["H", 0.6667, 0.6667, 0.2546], ["H", 0.6667, 0.1667, 0.2546], ["H", 0.8333, 0.5, 0.2546], ["H", 0.0, 0.8333, 0.2546], ["H", 1.0, 0.3333, 0.2546], ["Zr", 0.9099, 0.4997, 0.671], ["O", 0.4347, 0.4942, 0.68], ["O", 0.0168, 0.544, 0.9605], ["O", 0.8859, 0.1322, 0.8263], ["Zr", 0.5869, 0.8945, 0.7553], ["O", 0.1903, 0.467, 0.7312], ["O", 0.0546, 0.0428, 0.7639], ["O", 0.8873, 0.9106, 0.8542], ["O", 0.5758, 0.4957, 0.9188], ["O", 0.4518, 0.982, 0.769], ["O", 0.1392, 0.8915, 0.8694], ["Ge", 0.8697, 0.7943, 0.6499], ["O", 0.8612, 0.8409, 0.9095], ["O", 0.4555, 0.0114, 0.8315], ["Zr", 0.0968, 0.3676, 0.8873], ["O", 0.0063, 0.0362, 0.9629], ["Ge", 0.6823, 0.992, 0.6447], ["O", 0.6004, 0.2416, 0.6294], ["Ge", 0.5307, 0.262, 0.6609], ["O", 0.7673, 0.4027, 0.9132], ["O", 0.5055, 0.9576, 0.6333], ["O", 0.6279, 0.2429, 0.7974], ["O", 0.6619, 0.5372, 0.791], ["Ge", 0.1768, 0.4583, 0.7688], ["O", 0.1352, 0.8423, 0.7702], ["Ge", 0.1721, 0.6552, 0.9433], ["O", 0.484, 0.1454, 0.6892], ["O", 0.0106, 0.6309, 0.7122], ["O", 0.5371, 0.7067, 0.7698], ["O", 0.8163, 0.6905, 0.9622], ["Ge", 0.0902, 0.3451, 0.7023], ["O", 0.1249, 0.3747, 0.8449], ["Ge", 0.9957, 0.3031, 0.819], ["O", 0.6386, 0.0951, 0.7299], ["O", 0.5038, 0.996, 0.9595], ["Zr", 0.4989, 0.5735, 0.8005], ["O", 0.5791, 0.7293, 0.828], ["O", 0.32, 0.7517, 0.6776], ["O", 0.8279, 0.8359, 0.7976], ["Ge", 0.9202, 0.9314, 0.741], ["O", 0.8014, 0.6467, 0.6283], ["O", 0.0854, 0.4833, 0.6849], ["O", 0.4853, 0.193, 0.9221], ["Ge", 0.6101, 0.364, 0.9303], ["O", 0.7763, 0.9503, 0.7397], ["O", 0.3003, 0.3933, 0.8941], ["Zr", 0.0119, 0.995, 0.886], ["O", 0.199, 0.7626, 0.9125], ["O", 0.9141, 0.611, 0.7904], ["O", 0.3375, 0.6593, 0.6273], ["Ge", 0.8173, 0.6959, 0.7805], ["O", 0.4548, 0.2559, 0.8591], ["Ge", 0.3466, 0.3274, 0.8636], ["O", 0.6516, 0.9854, 0.7953], ["O", 0.9153, 0.4048, 0.8196], ["Zr", 0.478, 0.6904, 0.8664], ["O", 0.6575, 0.4434, 0.6702], ["Zr", 0.7651, 0.9291, 0.8275], ["Zr", 0.2266, 0.6783, 0.7128], ["Ge", 0.0403, 0.8016, 0.7041], ["O", 0.4166, 0.9902, 0.8868], ["O", 0.9339, 0.2088, 0.7151], ["O", 0.6779, 0.8449, 0.6301], ["O", 0.6741, 0.8634, 0.9593], ["Zr", 0.3707, 0.5176, 0.9329], ["O", 0.5128, 0.6831, 0.9079], ["Ge", 0.7627, 0.1556, 0.7027], ["O", 0.2161, 0.8445, 0.631], ["O", 0.1808, 0.5113, 0.9197], ["O", 0.325, 0.112, 0.7472], ["O", 0.5064, 0.511, 0.6293], ["Ge", 0.1706, 0.1395, 0.9493], ["O", 0.7254, 0.7277, 0.6741], ["Ge", 0.7947, 0.3872, 0.8782], ["O", 0.6103, 0.9125, 0.8609], ["Zr", 0.3094, 0.0531, 0.8482], ["O", 0.6942, 0.0044, 0.6812], ["O", 0.1858, 0.0585, 0.9179], ["O", 0.9743, 0.955, 0.6342], ["O", 0.2557, 0.0687, 0.808], ["O", 0.5078, 0.5721, 0.9644], ["Ge", 0.544, 0.0617, 0.8], ["O", 0.79, 0.3061, 0.6849], ["Ge", 0.3039, 0.356, 0.6587], ["O", 0.1718, 0.6182, 0.7706], ["O", 0.2955, 0.6699, 0.8655], ["Ge", 0.2007, 0.0263, 0.7736], ["O", 0.3109, 0.4504, 0.7851], ["O", 0.8567, 0.7457, 0.7455], ["O", 0.6488, 0.3821, 0.9655], ["Ge", 0.1045, 0.7031, 0.792], ["O", 0.2254, 0.3186, 0.958], ["Zr", 0.419, 0.0294, 0.7254], ["O", 0.9616, 0.496, 0.6329], ["O", 0.6673, 0.0199, 0.9116], ["Ge", 0.3362, 0.7985, 0.6427], ["Ge", 0.5941, 0.0413, 0.8804], ["O", 0.9974, 0.9326, 0.708], ["O", 0.216, 0.832, 0.9613], ["Ge", 0.5954, 0.564, 0.6613], ["Zr", 0.7077, 0.7133, 0.9339], ["O", 0.8061, 0.163, 0.9619], ["O", 0.9763, 0.7394, 0.6695], ["O", 0.4121, 0.8213, 0.7293], ["O", 0.3181, 0.6496, 0.96], ["O", 0.0303, 0.3148, 0.7821], ["O", 0.8111, 0.1464, 0.6305], ["O", 0.304, 0.1161, 0.9651], ["O", 0.141, 0.722, 0.8271], ["O", 0.3676, 0.2415, 0.648], ["O", 0.0034, 0.1722, 0.8972], ["O", 0.192, 0.3497, 0.6326], ["Zr", 0.7545, 0.4247, 0.8133], ["Zr", 0.3374, 0.9971, 0.9299], ["O", 0.2206, 0.8736, 0.7106], ["O", 0.7473, 0.4715, 0.8531], ["O", 0.1825, 0.2751, 0.6872], ["O", 0.9844, 0.4848, 0.8781], ["Zr", 0.1375, 0.703, 0.8707], ["Ge", 0.6682, 0.0157, 0.9477], ["O", 0.718, 0.2097, 0.8673], ["O", 0.194, 0.16, 0.8593], ["O", 0.4269, 0.4891, 0.8446]]}, "structure_after_r2scan": {"lattice_angstrom": [[9.567, 5.524, 0.0], [-9.567, 5.524, 0.0], [0.0, 0.0, 47.323]], "sites_fractional": [["Ga", 0.9952, 0.4977, 0.5949], ["Ga", 0.1684, 0.8302, 0.5933], ["Ga", 0.9936, 0.991, 0.5953], ["Ga", 0.1708, 0.3361, 0.5948], ["Ga", 0.332, 0.6608, 0.59], ["Ga", 0.335, 0.169, 0.5907], ["Ga", 0.5037, 0.5051, 0.5913], ["Ga", 0.6658, 0.8327, 0.5913], ["Ga", 0.5026, 0.0, 0.5927], ["Ga", 0.6602, 0.3243, 0.5944], ["Ga", 0.8295, 0.6607, 0.5905], ["Ga", 0.8347, 0.1655, 0.5925], ["N", 0.1615, 0.6616, 0.5791], ["N", 0.3361, 0.0024, 0.5801], ["N", 0.1632, 0.1616, 0.5818], ["N", 0.3334, 0.4956, 0.578], ["N", 0.4991, 0.8334, 0.5782], ["N", 0.4995, 0.334, 0.5793], ["N", 0.6674, 0.6693, 0.5775], ["N", 0.8362, 0.9995, 0.5789], ["N", 0.6665, 0.1639, 0.5788], ["N", 0.8263, 0.4909, 0.5796], ["N", 0.0019, 0.8302, 0.5799], ["N", 0.0024, 0.3342, 0.5809], ["Ga", 0.1649, 0.6655, 0.5382], ["Ga", 0.334, 0.9999, 0.538], ["Ga", 0.165, 0.1659, 0.5389], ["Ga", 0.333, 0.4989, 0.5376], ["Ga", 0.5004, 0.8337, 0.5375], ["Ga", 0.5009, 0.334, 0.5379], ["Ga", 0.6666, 0.6674, 0.5372], ["Ga", 0.8341, 0.0002, 0.5381], ["Ga", 0.6667, 0.1664, 0.538], ["Ga", 0.8325, 0.498, 0.5384], ["Ga", 0.0006, 0.8336, 0.5385], ["Ga", 0.0007, 0.3342, 0.539], ["N", 0.0, 0.5, 0.5245], ["N", 0.1667, 0.8333, 0.5245], ["N", 0.0, 0.0, 0.5245], ["N", 0.1667, 0.3333, 0.5245], ["N", 0.3333, 0.6667, 0.5245], ["N", 0.3333, 0.1667, 0.5245], ["N", 0.5, 0.5, 0.5245], ["N", 0.6667, 0.8333, 0.5245], ["N", 0.5, 0.0, 0.5245], ["N", 0.6667, 0.3333, 0.5245], ["N", 0.8333, 0.6667, 0.5245], ["N", 0.8333, 0.1667, 0.5245], ["Ga", 0.0, 0.5, 0.4831], ["Ga", 0.1667, 0.8333, 0.4831], ["Ga", 0.0, 0.0, 0.4831], ["Ga", 0.1667, 0.3333, 0.4831], ["Ga", 0.3333, 0.6667, 0.4831], ["Ga", 0.3333, 0.1667, 0.4831], ["Ga", 0.5, 0.5, 0.4831], ["Ga", 0.6667, 0.8333, 0.4831], ["Ga", 0.5, 0.0, 0.4831], ["Ga", 0.6667, 0.3333, 0.4831], ["Ga", 0.8333, 0.6667, 0.4831], ["Ga", 0.8333, 0.1667, 0.4831], ["N", 0.1667, 0.6667, 0.4696], ["N", 0.3333, 1.0, 0.4696], ["N", 0.1667, 0.1667, 0.4696], ["N", 0.3333, 0.5, 0.4696], ["N", 0.5, 0.8333, 0.4696], ["N", 0.5, 0.3333, 0.4696], ["N", 0.6667, 0.6667, 0.4696], ["N", 0.8333, 1.0, 0.4696], ["N", 0.6667, 0.1667, 0.4696], ["N", 0.8333, 0.5, 0.4696], ["N", 0.0, 0.8333, 0.4696], ["N", 1.0, 0.3333, 0.4696], ["Ga", 0.1667, 0.6667, 0.4283], ["Ga", 0.3333, 1.0, 0.4283], ["Ga", 0.1667, 0.1667, 0.4283], ["Ga", 0.3333, 0.5, 0.4283], ["Ga", 0.5, 0.8333, 0.4283], ["Ga", 0.5, 0.3333, 0.4283], ["Ga", 0.6667, 0.6667, 0.4283], ["Ga", 0.8333, 1.0, 0.4283], ["Ga", 0.6667, 0.1667, 0.4283], ["Ga", 0.8333, 0.5, 0.4283], ["Ga", 0.0, 0.8333, 0.4283], ["Ga", 1.0, 0.3333, 0.4283], ["N", 0.0, 0.5, 0.4147], ["N", 0.1667, 0.8333, 0.4147], ["N", 0.0, 0.0, 0.4147], ["N", 0.1667, 0.3333, 0.4147], ["N", 0.3333, 0.6667, 0.4147], ["N", 0.3333, 0.1667, 0.4147], ["N", 0.5, 0.5, 0.4147], ["N", 0.6667, 0.8333, 0.4147], ["N", 0.5, 0.0, 0.4147], ["N", 0.6667, 0.3333, 0.4147], ["N", 0.8333, 0.6667, 0.4147], ["N", 0.8333, 0.1667, 0.4147], ["Ga", 0.0, 0.5, 0.3734], ["Ga", 0.1667, 0.8333, 0.3734], ["Ga", 0.0, 0.0, 0.3734], ["Ga", 0.1667, 0.3333, 0.3734], ["Ga", 0.3333, 0.6667, 0.3734], ["Ga", 0.3333, 0.1667, 0.3734], ["Ga", 0.5, 0.5, 0.3734], ["Ga", 0.6667, 0.8333, 0.3734], ["Ga", 0.5, 0.0, 0.3734], ["Ga", 0.6667, 0.3333, 0.3734], ["Ga", 0.8333, 0.6667, 0.3734], ["Ga", 0.8333, 0.1667, 0.3734], ["N", 0.1667, 0.6667, 0.3598], ["N", 0.3333, 1.0, 0.3598], ["N", 0.1667, 0.1667, 0.3598], ["N", 0.3333, 0.5, 0.3598], ["N", 0.5, 0.8333, 0.3598], ["N", 0.5, 0.3333, 0.3598], ["N", 0.6667, 0.6667, 0.3598], ["N", 0.8333, 1.0, 0.3598], ["N", 0.6667, 0.1667, 0.3598], ["N", 0.8333, 0.5, 0.3598], ["N", 0.0, 0.8333, 0.3598], ["N", 1.0, 0.3333, 0.3598], ["H", 0.3333, 1.0, 0.3383], ["H", 0.1667, 0.1667, 0.3383], ["H", 0.3333, 0.5, 0.3383], ["H", 0.5, 0.8333, 0.3383], ["H", 0.6667, 0.6667, 0.3383], ["H", 0.6667, 0.1667, 0.3383], ["H", 0.8333, 0.5, 0.3383], ["H", 0.0, 0.8333, 0.3383], ["H", 1.0, 0.3333, 0.3383], ["Ga", 0.0028, 0.5066, 0.9987], ["Ga", 0.1719, 0.8352, 0.9996], ["Ga", 0.9982, 0.0006, 0.001], ["Ga", 0.1727, 0.3333, 0.9994], ["Ga", 0.3346, 0.667, 0.9999], ["Ga", 0.3354, 0.1661, 0.0032], ["Ga", 0.5048, 0.5073, 0.0002], ["Ga", 0.6676, 0.8343, 0.9996], ["Ga", 0.4985, 0.0009, 0.0003], ["Ga", 0.6654, 0.3371, 0.001], ["Ga", 0.8339, 0.667, 0.9991], ["Ga", 0.8335, 0.1689, 0.9998], ["N", 0.17, 0.6688, 0.014], ["N", 0.3359, 0.9998, 0.0148], ["N", 0.1673, 0.1678, 0.0144], ["N", 0.3326, 0.5002, 0.0135], ["N", 0.501, 0.8344, 0.0128], ["N", 0.4973, 0.3373, 0.0145], ["N", 0.6705, 0.6717, 0.0143], ["N", 0.8319, 0.0013, 0.0138], ["N", 0.6652, 0.169, 0.0135], ["N", 0.8359, 0.5023, 0.0135], ["N", 0.0039, 0.8349, 0.0126], ["N", 0.0043, 0.3364, 0.0112], ["Ga", 0.1671, 0.6669, 0.0547], ["Ga", 0.3336, 0.9991, 0.0555], ["Ga", 0.1665, 0.1672, 0.0553], ["Ga", 0.3331, 0.4998, 0.0547], ["Ga", 0.5002, 0.8332, 0.0545], ["Ga", 0.4998, 0.3345, 0.0553], ["Ga", 0.6675, 0.6676, 0.0549], ["Ga", 0.8327, 0.9998, 0.0548], ["Ga", 0.6662, 0.167, 0.0547], ["Ga", 0.8342, 0.501, 0.0545], ["Ga", 0.0006, 0.8331, 0.0542], ["Ga", 0.001, 0.3343, 0.0538], ["N", 0.0, 0.5, 0.0684], ["N", 0.1667, 0.8333, 0.0684], ["N", 0.0, 0.0, 0.0684], ["N", 0.1667, 0.3333, 0.0684], ["N", 0.3333, 0.6667, 0.0684], ["N", 0.3333, 0.1667, 0.0684], ["N", 0.5, 0.5, 0.0684], ["N", 0.6667, 0.8333, 0.0684], ["N", 0.5, 0.0, 0.0684], ["N", 0.6667, 0.3333, 0.0684], ["N", 0.8333, 0.6667, 0.0684], ["N", 0.8333, 0.1667, 0.0684], ["Ga", 0.0, 0.5, 0.1098], ["Ga", 0.1667, 0.8333, 0.1098], ["Ga", 0.0, 0.0, 0.1098], ["Ga", 0.1667, 0.3333, 0.1098], ["Ga", 0.3333, 0.6667, 0.1098], ["Ga", 0.3333, 0.1667, 0.1098], ["Ga", 0.5, 0.5, 0.1098], ["Ga", 0.6667, 0.8333, 0.1098], ["Ga", 0.5, 0.0, 0.1098], ["Ga", 0.6667, 0.3333, 0.1098], ["Ga", 0.8333, 0.6667, 0.1098], ["Ga", 0.8333, 0.1667, 0.1098], ["N", 0.1667, 0.6667, 0.1233], ["N", 0.3333, 1.0, 0.1233], ["N", 0.1667, 0.1667, 0.1233], ["N", 0.3333, 0.5, 0.1233], ["N", 0.5, 0.8333, 0.1233], ["N", 0.5, 0.3333, 0.1233], ["N", 0.6667, 0.6667, 0.1233], ["N", 0.8333, 1.0, 0.1233], ["N", 0.6667, 0.1667, 0.1233], ["N", 0.8333, 0.5, 0.1233], ["N", 0.0, 0.8333, 0.1233], ["N", 1.0, 0.3333, 0.1233], ["Ga", 0.1667, 0.6667, 0.1646], ["Ga", 0.3333, 1.0, 0.1646], ["Ga", 0.1667, 0.1667, 0.1646], ["Ga", 0.3333, 0.5, 0.1646], ["Ga", 0.5, 0.8333, 0.1646], ["Ga", 0.5, 0.3333, 0.1646], ["Ga", 0.6667, 0.6667, 0.1646], ["Ga", 0.8333, 1.0, 0.1646], ["Ga", 0.6667, 0.1667, 0.1646], ["Ga", 0.8333, 0.5, 0.1646], ["Ga", 0.0, 0.8333, 0.1646], ["Ga", 1.0, 0.3333, 0.1646], ["N", 0.0, 0.5, 0.1782], ["N", 0.1667, 0.8333, 0.1782], ["N", 0.0, 0.0, 0.1782], ["N", 0.1667, 0.3333, 0.1782], ["N", 0.3333, 0.6667, 0.1782], ["N", 0.3333, 0.1667, 0.1782], ["N", 0.5, 0.5, 0.1782], ["N", 0.6667, 0.8333, 0.1782], ["N", 0.5, 0.0, 0.1782], ["N", 0.6667, 0.3333, 0.1782], ["N", 0.8333, 0.6667, 0.1782], ["N", 0.8333, 0.1667, 0.1782], ["Ga", 0.0, 0.5, 0.2195], ["Ga", 0.1667, 0.8333, 0.2195], ["Ga", 0.0, 0.0, 0.2195], ["Ga", 0.1667, 0.3333, 0.2195], ["Ga", 0.3333, 0.6667, 0.2195], ["Ga", 0.3333, 0.1667, 0.2195], ["Ga", 0.5, 0.5, 0.2195], ["Ga", 0.6667, 0.8333, 0.2195], ["Ga", 0.5, 0.0, 0.2195], ["Ga", 0.6667, 0.3333, 0.2195], ["Ga", 0.8333, 0.6667, 0.2195], ["Ga", 0.8333, 0.1667, 0.2195], ["N", 0.1667, 0.6667, 0.2331], ["N", 0.3333, 1.0, 0.2331], ["N", 0.1667, 0.1667, 0.2331], ["N", 0.3333, 0.5, 0.2331], ["N", 0.5, 0.8333, 0.2331], ["N", 0.5, 0.3333, 0.2331], ["N", 0.6667, 0.6667, 0.2331], ["N", 0.8333, 1.0, 0.2331], ["N", 0.6667, 0.1667, 0.2331], ["N", 0.8333, 0.5, 0.2331], ["N", 0.0, 0.8333, 0.2331], ["N", 1.0, 0.3333, 0.2331], ["H", 0.3333, 1.0, 0.2546], ["H", 0.1667, 0.1667, 0.2546], ["H", 0.3333, 0.5, 0.2546], ["H", 0.5, 0.8333, 0.2546], ["H", 0.6667, 0.6667, 0.2546], ["H", 0.6667, 0.1667, 0.2546], ["H", 0.8333, 0.5, 0.2546], ["H", 0.0, 0.8333, 0.2546], ["H", 1.0, 0.3333, 0.2546], ["Zr", 0.9063, 0.5034, 0.6709], ["O", 0.4278, 0.4988, 0.6798], ["O", 0.0136, 0.5471, 0.9609], ["O", 0.8614, 0.1439, 0.8281], ["Zr", 0.5793, 0.8995, 0.7555], ["O", 0.1784, 0.47, 0.7323], ["O", 0.0465, 0.047, 0.7633], ["O", 0.8814, 0.9238, 0.8544], ["O", 0.5642, 0.4937, 0.9195], ["O", 0.4472, 0.9921, 0.7691], ["O", 0.1306, 0.8956, 0.8702], ["Ge", 0.8636, 0.7963, 0.6497], ["O", 0.8532, 0.84, 0.9092], ["O", 0.4532, 0.0252, 0.8314], ["Zr", 0.0877, 0.3679, 0.8886], ["O", 0.005, 0.0384, 0.9631], ["Ge", 0.6789, 0.9945, 0.6448], ["O", 0.593, 0.2436, 0.6295], ["Ge", 0.5254, 0.2651, 0.6611], ["O", 0.7644, 0.4156, 0.9141], ["O", 0.5019, 0.9586, 0.6335], ["O", 0.6335, 0.2537, 0.7971], ["O", 0.6558, 0.5461, 0.7923], ["Ge", 0.1618, 0.4613, 0.7698], ["O", 0.1322, 0.8498, 0.7698], ["Ge", 0.1686, 0.6582, 0.9436], ["O", 0.4814, 0.148, 0.6891], ["O", 0.0048, 0.6364, 0.7125], ["O", 0.5316, 0.7131, 0.7704], ["O", 0.8123, 0.6925, 0.9621], ["Ge", 0.0829, 0.3499, 0.703], ["O", 0.1133, 0.3734, 0.8461], ["Ge", 0.9842, 0.3105, 0.8202], ["O", 0.6324, 0.1003, 0.7299], ["O", 0.5002, 0.9976, 0.9597], ["Zr", 0.4896, 0.5791, 0.801], ["O", 0.5725, 0.7348, 0.8285], ["O", 0.3173, 0.7577, 0.6783], ["O", 0.8216, 0.8479, 0.7981], ["Ge", 0.9104, 0.9342, 0.7408], ["O", 0.7981, 0.6484, 0.6283], ["O", 0.0812, 0.4889, 0.6853], ["O", 0.4866, 0.1939, 0.9217], ["Ge", 0.6036, 0.3654, 0.9309], ["O", 0.7675, 0.9541, 0.7391], ["O", 0.2918, 0.3948, 0.8943], ["Zr", 0.0054, 0.9962, 0.8868], ["O", 0.1947, 0.7658, 0.9127], ["O", 0.9101, 0.6272, 0.7928], ["O", 0.334, 0.66, 0.6281], ["Ge", 0.8091, 0.7057, 0.7817], ["O", 0.4454, 0.2597, 0.8583], ["Ge", 0.3365, 0.3302, 0.8635], ["O", 0.6425, 0.9885, 0.7952], ["O", 0.9186, 0.4257, 0.8203], ["Zr", 0.471, 0.6949, 0.867], ["O", 0.6503, 0.4454, 0.6707], ["Zr", 0.7557, 0.9382, 0.8283], ["Zr", 0.2196, 0.6836, 0.7132], ["Ge", 0.035, 0.8067, 0.7037], ["O", 0.407, 0.9914, 0.8867], ["O", 0.9267, 0.2139, 0.7159], ["O", 0.6759, 0.8474, 0.6304], ["O", 0.6708, 0.8657, 0.9591], ["Zr", 0.3655, 0.5201, 0.9334], ["O", 0.5063, 0.6854, 0.9083], ["Ge", 0.756, 0.1593, 0.7028], ["O", 0.212, 0.8443, 0.6311], ["O", 0.1763, 0.5151, 0.9202], ["O", 0.3189, 0.1202, 0.7469], ["O", 0.5027, 0.5129, 0.6293], ["Ge", 0.1684, 0.1433, 0.9493], ["O", 0.72, 0.729, 0.6741], ["Ge", 0.7889, 0.3956, 0.8792], ["O", 0.5994, 0.9178, 0.8611], ["Zr", 0.2996, 0.0558, 0.8478], ["O", 0.6896, 0.0083, 0.6813], ["O", 0.1834, 0.0629, 0.918], ["O", 0.9707, 0.9568, 0.6342], ["O", 0.2465, 0.0761, 0.8077], ["O", 0.5048, 0.577, 0.9647], ["Ge", 0.5418, 0.0725, 0.7999], ["O", 0.7854, 0.3099, 0.6848], ["Ge", 0.2959, 0.3574, 0.6594], ["O", 0.1578, 0.6208, 0.7715], ["O", 0.2872, 0.6712, 0.866], ["Ge", 0.1939, 0.033, 0.7732], ["O", 0.2989, 0.4607, 0.7864], ["O", 0.846, 0.7496, 0.7464], ["O", 0.6405, 0.3824, 0.9661], ["Ge", 0.0998, 0.714, 0.7928], ["O", 0.2235, 0.3223, 0.9581], ["Zr", 0.4126, 0.0356, 0.7256], ["O", 0.9573, 0.497, 0.633], ["O", 0.6615, 0.0238, 0.9115], ["Ge", 0.3325, 0.7999, 0.6432], ["Ge", 0.5857, 0.0476, 0.8808], ["O", 0.9869, 0.9333, 0.708], ["O", 0.2128, 0.8349, 0.9614], ["Ge", 0.5888, 0.5657, 0.6615], ["Zr", 0.7008, 0.7129, 0.9343], ["O", 0.8039, 0.1643, 0.9617], ["O", 0.9719, 0.7435, 0.6693], ["O", 0.4025, 0.827, 0.7303], ["O", 0.3146, 0.6521, 0.9603], ["O", 0.0178, 0.3153, 0.7833], ["O", 0.8077, 0.1486, 0.6306], ["O", 0.3033, 0.1211, 0.9649], ["O", 0.1471, 0.7426, 0.8274], ["O", 0.36, 0.2428, 0.6497], ["O", 0.0002, 0.174, 0.8993], ["O", 0.1844, 0.3485, 0.633], ["Zr", 0.7509, 0.4355, 0.8141], ["Zr", 0.3328, 0.999, 0.9302], ["O", 0.2146, 0.8793, 0.7106], ["O", 0.7425, 0.4808, 0.854], ["O", 0.1762, 0.2802, 0.6883], ["O", 0.9784, 0.49, 0.8788], ["Zr", 0.1316, 0.7077, 0.8711], ["Ge", 0.6643, 0.018, 0.9475], ["O", 0.7099, 0.218, 0.8686], ["O", 0.1853, 0.1615, 0.8597], ["O", 0.4169, 0.4933, 0.845]]}, "definitions": "The barrier for holes is the channel's valence edge less the insulator's, and that for electrons is the insulator's conduction edge less the channel's. By our own rule, the glass's valence edge passes over one filled level for every 20 anions, which in oxides usually puts it 0.2 to 0.7 eV under the highest, and with nitrogen can put it further. Its conduction edge passes over up to as many empty levels that are spread over fewer than ten atoms.", "run_times": ["r²SCAN and HSE06 on the channel's crystal (4 atoms): 11 s on 16 vCPUs (Intel Xeon).", "melt, quench and vibrations of the glass with PET-MAD, 6 runs (105 atoms): 1,312 to 3,438 s each on 4 vCPUs (AMD EPYC, Intel Xeon).", "r²SCAN relaxation of the glass in the DFT code, 6 runs (105 atoms): 125 to 722 s each on 16 vCPUs (AMD EPYC, Intel Xeon).", "levels of the glass in the DFT code, once with HSE06 and twice with dielectric-dependent PBE0, 6 runs (105 atoms): 249 to 643 s each on 16 vCPUs (AMD EPYC, Intel Xeon).", "melt and quench of the insulator on the channel with PET-MAD, 10 runs (291 atoms): 781 to 3,903 s each on 16 vCPUs (AMD EPYC, Intel Xeon).", "r²SCAN relaxation of the stack in the DFT code, 10 runs (381 atoms): 329 to 921 s each on 16 vCPUs (AMD EPYC, Intel Xeon)."]}